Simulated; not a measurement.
{"formula": "HfO2", "space_group": "Pca2_1", "property": "a dopant's or impurity's charge states, levels and formation energy", "of": {"defect": "B on O's site", "site": ["O", "4a", 0.1329, 0.4299, 0.3604]}, "series": ["Guests on O's site in HfO2 (Pca2_1)", "B on O's site in different crystals"], "results": {"r²SCAN": {"method": {"name": "r²SCAN supercell at one k-point, searched from several starting structures in PBEsol, corrected for its size, and set against HSE06's band edges, with the energies of the states that are stable or nearly so from a larger supercell of 192 atoms", "program": "VASP 6.6.1 for the supercells and the alignment of the band edges, and our DFT code for the host's permittivities, gap in HSE06 and competing phases, with our own scripts for the search, the relaxations and the size correction", "known_error": "As it's run here, against 16 measured levels of s and p elements on a site (12 in Si or Ge), this method was 0.09 eV off on average, or 7% of the gap (34% at worst), where guessing mid-gap is 31% off. That passed our mark. It gave no value for 2 more. The tests of the method as it's run here weren't blind: the calculation, and our rules for which values count, were refined after results on those cases had been seen, though nothing was fitted to them. Formation energies were checked only for 8 interstitial 3d metals in Si, and were 0.43 eV (16%) from measured ones on average, and mostly too low.", "formation_energies": "They are VASP's, all lowered by 0.25 eV, which is our DFT code's difference from it on single points at a charge of +5, each with its own elements. That is because VASP's PAW files here are lighter. At a charge of −3 the shifted energy still lies about 0.16 eV below our DFT code's."}, "values": {"host_band_gap_in_HSE06_eV": 6.08, "stable_charges": [5, 3, 2, 1, 0, -1, -3], "transition_levels": [{"charges": "+5/+3", "above_valence_band_eV": 3.39, "below_conduction_band_eV": 2.69}, {"charges": "+3/+2", "above_valence_band_eV": 3.62, "below_conduction_band_eV": 2.46}, {"charges": "+2/+1", "above_valence_band_eV": 3.87, "below_conduction_band_eV": 2.21}, {"charges": "+1/0", "above_valence_band_eV": 3.93, "below_conduction_band_eV": 2.16}, {"charges": "0/-1", "above_valence_band_eV": 4.19, "below_conduction_band_eV": 1.89}, {"charges": "-1/-3", "above_valence_band_eV": 4.47, "below_conduction_band_eV": 1.61}], "formation_energy_with_fermi_level_at_valence_band_top_eV": {"+5": -12.87, "+4": -9.0, "+3": -6.08, "+2": -2.46, "+1": 1.41, "0": 5.34, "-1": 9.53, "-2": 14.18, "-3": 18.47}, "formation_energy_with_fermi_level_in_mid_gap_eV": 2.34, "growth_for_these_energies": {"favours_the_defect": "most", "chemical_potentials_from_elements_at_0_K_eV": {"B": -1.57, "O": -5.64}, "in_equilibrium_with": ["solid HfB₂ from the Materials Project"]}, "unpaired_electrons": {"+5": 0, "+3": 0, "+2": 1, "+1": 0, "0": 1, "-1": 0, "-3": 0}, "capture_of_a_carrier": {"charge_before": 4, "captures": "electron", "zero_phonon_line_eV": 3.16, "relaxation_energy_eV": 1.67, "mean_phonon_energy_meV": null, "huang_rhys_factor": null, "classical_barrier_to_nonradiative_capture_eV": null, "emission_peak_if_radiative_eV": 1.49, "emission_width_at_300_K_eV": null}}, "bader_charges": {"method": "Bader's partition of r²SCAN's density in our DFT code, on VASP's structures and spins, in units of e. They are usually much smaller than formal charges.", "by_the_cell's_charge": {"+5": {"guest": 2.41, "atom_that_it_replaces": -1.36, "nearest_neighbours": [{"element": "O", "count": 4, "mean_charge": -1.5, "in_the_perfect_crystal": -1.37}]}, "+3": {"guest": 1.13, "atom_that_it_replaces": -1.36, "nearest_neighbours": [{"element": "O", "count": 3, "mean_charge": -1.49, "in_the_perfect_crystal": -1.37}]}, "+2": {"guest": 0.57, "atom_that_it_replaces": -1.36, "nearest_neighbours": [{"element": "O", "count": 2, "mean_charge": -1.52, "in_the_perfect_crystal": -1.37}]}, "+1": {"guest": 0.1, "atom_that_it_replaces": -1.36, "nearest_neighbours": [{"element": "O", "count": 2, "mean_charge": -1.48, "in_the_perfect_crystal": -1.37}]}, "0": {"guest": -0.53, "atom_that_it_replaces": -1.36, "nearest_neighbours": [{"element": "O", "count": 1, "mean_charge": -1.51, "in_the_perfect_crystal": -1.38}]}, "−1": {"guest": -0.88, "atom_that_it_replaces": -1.36, "nearest_neighbours": [{"element": "O", "count": 1, "mean_charge": -1.49, "in_the_perfect_crystal": -1.38}]}, "−3": {"guest": -1.83, "atom_that_it_replaces": -1.36, "nearest_neighbours": [{"element": "Hf", "count": 4, "mean_charge": 2.4, "in_the_perfect_crystal": 2.74}]}}}, "second_code": {"method": "Our DFT code repeated the stable states in r²SCAN as single points on VASP's structures and spins, with its own PAW files and its own energies of the elements. It then searched each for a lower electronic state, with the spin free and the atoms held. The structures, the band edges, any change in a larger supercell and any hydrogen-like estimate are taken from the first calculation, so those aren't checked.", "levels_above_valence_band": {"(+5/+3)": {"VASP_eV": 3.39, "dft_eV": 3.39, "difference_as_percent_of_the_gap": 0.0}, "(+3/+2)": {"VASP_eV": 3.62, "dft_eV": 3.66, "difference_as_percent_of_the_gap": 0.7}, "(+2/+1)": {"VASP_eV": 3.87, "dft_eV": 3.88, "difference_as_percent_of_the_gap": 0.1}, "(+1/0)": {"VASP_eV": 3.93, "dft_eV": 3.93, "difference_as_percent_of_the_gap": 0.1}, "(0/−1)": {"VASP_eV": 4.19, "dft_eV": 4.18, "difference_as_percent_of_the_gap": -0.2}, "(−1/−3)": {"VASP_eV": 4.47, "dft_eV": 4.53, "difference_as_percent_of_the_gap": 0.9}}, "formation_energy_from_the_elements_in_mid_gap": {"VASP_eV": 6.66, "dft_eV": 6.41, "difference_as_percent": -3.8}, "search_by_charge": {"+5": "It found no state more than 0.05 eV lower.", "+3": "It found no state more than 0.05 eV lower.", "+2": "It found no state more than 0.05 eV lower.", "+1": "It found no state more than 0.05 eV lower.", "0": "It found no state more than 0.05 eV lower.", "−1": "It found no state more than 0.05 eV lower.", "−3": "It found no state more than 0.05 eV lower."}}, "g0w0": {"method": "Our DFT code ran G₀W₀ from r²SCAN, without spin–orbit coupling, on the host's own cell, with a k-mesh of 3×3×3, and on the defect's closed shells, with the supercell's 96 sites and one k-point. A closed shell's quasiparticle gives the level with the atoms held, and our own code corrects that for the cell's size, taking its charge as a point. VASP's energy of the relaxation that follows is added where an electron leaves, and subtracted where one arrives. A level that takes several electrons at once is the mean of its steps. These levels weren't converged in the cell's size or checked against measurements, and a d or f level can depend strongly on the functional from which G₀W₀ starts.", "host's_gap_eV": 6.45, "levels": {"(+3/+2)": {"r²SCAN's_level_as_percent_of_HSE06's_gap": 60, "G₀W₀'s_level_above_its_valence_band_eV": 4.02, "as_percent_of_its_gap": 62, "steps": [{"from_charge": 3, "to_charge": 2, "G₀W₀'s_level_with_the_atoms_held_eV": 5.78, "r²SCAN's_relaxation_energy_eV": 1.63, "change_in_a_larger_supercell_eV": -0.13}]}, "(+2/+1)": {"r²SCAN's_level_as_percent_of_HSE06's_gap": 64, "G₀W₀'s_level_above_its_valence_band_eV": 3.96, "as_percent_of_its_gap": 61, "steps": [{"from_charge": 1, "to_charge": 2, "G₀W₀'s_level_with_the_atoms_held_eV": 3.06, "r²SCAN's_relaxation_energy_eV": 0.94, "change_in_a_larger_supercell_eV": -0.03}]}, "(+1/0)": {"r²SCAN's_level_as_percent_of_HSE06's_gap": 65, "G₀W₀'s_level_above_its_valence_band_eV": 4.34, "as_percent_of_its_gap": 67, "steps": [{"from_charge": 1, "to_charge": 0, "G₀W₀'s_level_with_the_atoms_held_eV": 6.2, "r²SCAN's_relaxation_energy_eV": 1.89, "change_in_a_larger_supercell_eV": 0.02}]}, "(0/−1)": {"r²SCAN's_level_as_percent_of_HSE06's_gap": 69, "G₀W₀'s_level_above_its_valence_band_eV": 4.34, "as_percent_of_its_gap": 67, "steps": [{"from_charge": -1, "to_charge": 0, "G₀W₀'s_level_with_the_atoms_held_eV": 3.47, "r²SCAN's_relaxation_energy_eV": 0.87, "change_in_a_larger_supercell_eV": -0.01}]}, "(−1/−3)": {"r²SCAN's_level_as_percent_of_HSE06's_gap": 73, "G₀W₀'s_level_above_its_valence_band_eV": 4.74, "as_percent_of_its_gap": 73, "steps": [{"from_charge": -1, "to_charge": -2, "G₀W₀'s_level_with_the_atoms_held_eV": 6.5, "r²SCAN's_relaxation_energy_eV": 1.48, "change_in_a_larger_supercell_eV": 0.01}, {"from_charge": -3, "to_charge": -2, "G₀W₀'s_level_with_the_atoms_held_eV": 3.33, "r²SCAN's_relaxation_energy_eV": 1.12}]}}}}, "HSE06": {"method": {"name": "HSE06 supercell at one k-point, with the atoms relaxed from where r²SCAN left them after a search in PBEsol, and corrected for its size, with r²SCAN's changes of energy in a larger supercell of 192 atoms", "program": "Our DFT code, after the semilocal runs in VASP 6.6.1, with our own scripts for the search, the relaxations and the size correction", "known_error": "As it's run here, against 18 measured levels of s and p elements on a site (13 in Si or Ge), this method was 0.08 eV off on average, or 9% of the gap (36% at worst), and mostly too high, where guessing mid-gap is 32% off. That passed our mark. The tests of the method as it's run here weren't blind: the calculation, and our rules for which values count, were refined after results on those cases had been seen, though nothing was fitted to them."}, "values": {"host_band_gap_eV": 6.09, "stable_charges": [5, 3, 2, 1, 0, -1, -3], "transition_levels": [{"charges": "+5/+3", "above_valence_band_eV": 3.51, "below_conduction_band_eV": 2.58}, {"charges": "+3/+2", "above_valence_band_eV": 3.87, "below_conduction_band_eV": 2.22}, {"charges": "+2/+1", "above_valence_band_eV": 3.92, "below_conduction_band_eV": 2.18}, {"charges": "+1/0", "above_valence_band_eV": 4.12, "below_conduction_band_eV": 1.98}, {"charges": "0/-1", "above_valence_band_eV": 4.22, "below_conduction_band_eV": 1.87}, {"charges": "-1/-3", "above_valence_band_eV": 4.67, "below_conduction_band_eV": 1.42}]}}, "DD-RSH-CAM": {"method": {"name": "DD-RSH-CAM supercell at one k-point, with the atoms relaxed from where r²SCAN left them after a search in PBEsol, and corrected for its size, with r²SCAN's changes of energy in a larger supercell of 192 atoms", "program": "Our DFT code, after the semilocal runs in VASP 6.6.1, with our own scripts for the search, the relaxations and the size correction", "known_error": "As it's run here, against 16 measured levels of s and p elements on a site (13 in Si or Ge), this method was 0.10 eV off on average, or 10% of the gap (42% at worst), and mostly too high, where guessing mid-gap is 31% off. That passed our mark. It gave no value for 2 more. The tests of the method as it's run here weren't blind: the calculation, and our rules for which values count, were refined after results on those cases had been seen, though nothing was fitted to them."}, "values": {"host_band_gap_eV": 7.12, "stable_charges": [5, 3, 2, 1, 0, -1, -3], "transition_levels": [{"charges": "+5/+3", "above_valence_band_eV": 4.27, "below_conduction_band_eV": 2.85}, {"charges": "+3/+2", "above_valence_band_eV": 4.55, "below_conduction_band_eV": 2.58}, {"charges": "+2/+1", "above_valence_band_eV": 4.65, "below_conduction_band_eV": 2.47}, {"charges": "+1/0", "above_valence_band_eV": 4.85, "below_conduction_band_eV": 2.28}, {"charges": "0/-1", "above_valence_band_eV": 4.94, "below_conduction_band_eV": 2.18}, {"charges": "-1/-3", "above_valence_band_eV": 5.32, "below_conduction_band_eV": 1.8}]}}}, "agreement": "The functionals r²SCAN, HSE06 and DD-RSH-CAM agree that this defect can turn positive (a donor level) or negative (an acceptor level), and that it is stable at a charge of +5, +3, +2, +1, 0, −1 and −3. A level counts here however deep it is, and needn't dope the crystal. Of the levels that can be compared, (+5/+3) differs most: r²SCAN, HSE06 and DD-RSH-CAM put it 56%, 58% and 60% of the way up their gaps, and differ by 4% of the gap. These results aren't independent: the hybrids start from r²SCAN's structures and spins, or from each other's, and try no other charge, and r²SCAN takes HSE06's band edges.", "formation_energy_from_the_elements_in_mid_gap": {"about": "The guest comes from its element at 0 K, and any atom that it replaces returns to its own, so no compound limits their chemical potentials. The Fermi level is in the middle of HSE06's gap, and each method has its own lowest charge there. The elements have r²SCAN's structures and magnetic orders in each method, but for weak moments and moves worth under 0.05 eV, and any change that r²SCAN found in a larger supercell is added in each. Unless it's noted otherwise, the r²SCAN and rev-vdW-DF2 values are VASP's, shifted by our DFT code's difference from it on single points in r²SCAN. The HSE06 value comes from the same code and supercells as its levels, with no dispersion forces. The rev-vdW-DF2 value comes from single points in VASP on r²SCAN's structures and spins, at each charge within 0.5 eV of the lowest in r²SCAN. HSE06's and rev-vdW-DF2's formation energies haven't been checked against measurements. The shift of VASP's values is 0.25 eV downwards.", "r²SCAN": {"program": "VASP, shifted towards our DFT code", "charge": 5, "energy_eV": 6.41}, "HSE06": {"program": "our DFT code", "charge": 5, "energy_eV": 5.66, "by_charge_with_fermi_level_at_valence_band_top_eV": {"+5": -9.58, "+3": -2.55, "+2": 1.32, "+1": 5.23, "0": 9.35, "−1": 13.57, "−3": 22.91}}, "rev-vdW-DF2": {"program": "VASP, shifted towards our DFT code", "charge": 5, "energy_eV": 6.77}, "agreement": {"on_the_sign": "they agree", "spread_eV": 1.11, "spread_as_percent_of_the_mean_size": 18}}, "explaining_quantities": {"about": "These are for the first supercell, and the charges that came out stable, except those whose energy is only an estimate. Each functional relaxes from the last one's structure, and stops once it's predicted to gain under 8 meV more (16 in r²SCAN, after its first step), so distances may be a few hundredths of an Å off its own minimum, or still the last one's. One k-point can split bonds that should be equal, by as much as 6% for a soft centre in a narrow gap, and so a splitting of that size doesn't show a real distortion. A guest's move off its site may be false too. Orbitals are Kohn–Sham ones at the supercell's one k-point, which misses the band edges, and count from that functional's own valence-band top with no correction for the cell's charge, so they aren't transition levels. The nearest atoms needn't all be bonded.", "host_band_edges_on_r²SCAN's_structure_with_the_mean_potentials_aligned": {"r²SCAN": {"valence_band_top_eV": 0.0, "conduction_band_bottom_eV": 4.9}, "HSE06": {"valence_band_top_eV": -0.73, "conduction_band_bottom_eV": 5.36}}, "host_static_permittivity_in_r²SCAN_principal_values": [19.2, 22.0, 23.7], "r²SCAN": {"moments_and_shares": "within VASP's atomic spheres", "nearest_atoms_of_the_replaced_atom_Å": {"Hf": [2.03, 2.13, 2.14], "O": [2.53]}, "by_charge": {"+5": {"nearest_atoms_Å": {"O": [1.45, 1.48, 1.48, 1.52]}, "guest_off_its_site_Å": 1.66, "largest_move_of_a_host_atom_Å": 2.68, "the_cell's_moment_μB": 0, "highest_filled_orbital": {"eV": -0.13, "percent_on_the_guest": 0}, "lowest_empty_orbital": {"eV": 4.75, "percent_on_the_guest": 0}}, "+3": {"no_atom_moved_in_this_functional": true, "nearest_atoms_Å": {"O": [1.5, 1.52, 1.56], "Hf": [2.33]}, "guest_off_its_site_Å": 1.28, "largest_move_of_a_host_atom_Å": 0.73, "the_cell's_moment_μB": 0, "highest_filled_orbital": {"eV": 1.22, "percent_on_the_guest": 26}, "lowest_empty_orbital": {"eV": 4.72, "percent_on_the_guest": 1}}, "+2": {"no_atom_moved_in_this_functional": true, "nearest_atoms_Å": {"O": [1.48, 1.48], "Hf": [2.35, 2.37]}, "guest_off_its_site_Å": 1.33, "largest_move_of_a_host_atom_Å": 0.36, "the_cell's_moment_μB": 1, "moment_on_the_guest_μB": 0.25, "highest_filled_orbital": {"eV": 2.7, "percent_on_the_guest": 30}, "lowest_empty_orbital": {"eV": 3.95, "percent_on_the_guest": 18}}, "+1": {"nearest_atoms_Å": {"O": [1.52, 1.61], "Hf": [2.3, 2.31]}, "guest_off_its_site_Å": 1.2, "largest_move_of_a_host_atom_Å": 0.34, "the_cell's_moment_μB": 0, "highest_filled_orbital": {"eV": 2.84, "percent_on_the_guest": 26}, "lowest_empty_orbital": {"eV": 4.85, "percent_on_the_guest": 2}}, "0": {"nearest_atoms_Å": {"O": [1.53], "Hf": [2.35, 2.36, 2.43]}, "guest_off_its_site_Å": 0.93, "largest_move_of_a_host_atom_Å": 0.56, "the_cell's_moment_μB": 1, "moment_on_the_guest_μB": 0.28, "highest_filled_orbital": {"eV": 2.44, "percent_on_the_guest": 30}, "lowest_empty_orbital": {"eV": 3.86, "percent_on_the_guest": 21}}, "-1": {"nearest_atoms_Å": {"O": [1.58], "Hf": [2.29, 2.4, 2.4]}, "guest_off_its_site_Å": 0.99, "largest_move_of_a_host_atom_Å": 0.52, "the_cell's_moment_μB": 0, "highest_filled_orbital": {"eV": 2.91, "percent_on_the_guest": 27}, "lowest_empty_orbital": {"eV": 4.92, "percent_on_the_guest": 1}}, "-3": {"nearest_atoms_Å": {"Hf": [2.11, 2.12, 2.12, 2.23]}, "guest_off_its_site_Å": 0.38, "largest_move_of_a_host_atom_Å": 0.63, "the_cell's_moment_μB": 0, "highest_filled_orbital": {"eV": 2.5, "percent_on_the_guest": 28}, "lowest_empty_orbital": {"eV": 4.91, "percent_on_the_guest": 1}}}}, "HSE06": {"moments_and_shares": "Hirshfeld's and Voronoi's, in our DFT code", "nearest_atoms_of_the_replaced_atom_Å": {"Hf": [2.03, 2.13, 2.14], "O": [2.52]}, "by_charge": {"+5": {"nearest_atoms_Å": {"O": [1.44, 1.47, 1.47, 1.52]}, "guest_off_its_site_Å": 1.65, "largest_move_of_a_host_atom_Å": 2.67, "the_cell's_moment_μB": 0, "highest_filled_orbital": {"eV": -0.12, "percent_on_the_guest": 0}, "lowest_empty_orbital": {"eV": 5.93, "percent_on_the_guest": 0}}, "+3": {"nearest_atoms_Å": {"O": [1.5, 1.51, 1.56], "Hf": [2.34]}, "guest_off_its_site_Å": 1.28, "largest_move_of_a_host_atom_Å": 0.73, "the_cell's_moment_μB": 0, "highest_filled_orbital": {"eV": 1.51, "percent_on_the_guest": 39}, "lowest_empty_orbital": {"eV": 5.87, "percent_on_the_guest": 4}}, "+2": {"nearest_atoms_Å": {"O": [1.47, 1.48], "Hf": [2.33, 2.35]}, "guest_off_its_site_Å": 1.32, "largest_move_of_a_host_atom_Å": 0.37, "the_cell's_moment_μB": 1, "moment_on_the_guest_μB": 0.33, "highest_filled_orbital": {"eV": 3.13, "percent_on_the_guest": 41}, "lowest_empty_orbital": {"eV": 4.94, "percent_on_the_guest": 30}}, "+1": {"nearest_atoms_Å": {"O": [1.52, 1.61], "Hf": [2.3, 2.31]}, "guest_off_its_site_Å": 1.21, "largest_move_of_a_host_atom_Å": 0.34, "the_cell's_moment_μB": 0, "highest_filled_orbital": {"eV": 3.3, "percent_on_the_guest": 38}, "lowest_empty_orbital": {"eV": 6.03, "percent_on_the_guest": 7}}, "0": {"nearest_atoms_Å": {"O": [1.53, 2.43], "Hf": [2.36, 2.36]}, "guest_off_its_site_Å": 0.94, "largest_move_of_a_host_atom_Å": 0.55, "the_cell's_moment_μB": 1, "moment_on_the_guest_μB": 0.35, "highest_filled_orbital": {"eV": 2.98, "percent_on_the_guest": 42}, "lowest_empty_orbital": {"eV": 4.95, "percent_on_the_guest": 33}}, "-1": {"nearest_atoms_Å": {"O": [1.59], "Hf": [2.29, 2.4, 2.4]}, "guest_off_its_site_Å": 1.0, "largest_move_of_a_host_atom_Å": 0.52, "the_cell's_moment_μB": 0, "highest_filled_orbital": {"eV": 3.38, "percent_on_the_guest": 40}, "lowest_empty_orbital": {"eV": 6.08, "percent_on_the_guest": 6}}, "-3": {"nearest_atoms_Å": {"Hf": [2.11, 2.12, 2.12, 2.23]}, "guest_off_its_site_Å": 0.39, "largest_move_of_a_host_atom_Å": 0.63, "the_cell's_moment_μB": 0, "highest_filled_orbital": {"eV": 3.01, "percent_on_the_guest": 44}, "lowest_empty_orbital": {"eV": 6.08, "percent_on_the_guest": 4}}}}, "DD-RSH-CAM": {"moments_and_shares": "Hirshfeld's and Voronoi's, in our DFT code", "nearest_atoms_of_the_replaced_atom_Å": {"Hf": [2.03, 2.12, 2.14], "O": [2.52]}, "by_charge": {"+5": {"nearest_atoms_Å": {"O": [1.44, 1.46, 1.46, 1.5]}, "guest_off_its_site_Å": 1.66, "largest_move_of_a_host_atom_Å": 2.67, "the_cell's_moment_μB": 0, "highest_filled_orbital": {"eV": -0.12, "percent_on_the_guest": 0}, "lowest_empty_orbital": {"eV": 6.92, "percent_on_the_guest": 0}}, "+3": {"nearest_atoms_Å": {"O": [1.49, 1.5, 1.55], "Hf": [2.33]}, "guest_off_its_site_Å": 1.27, "largest_move_of_a_host_atom_Å": 0.74, "the_cell's_moment_μB": 0, "highest_filled_orbital": {"eV": 1.9, "percent_on_the_guest": 40}, "lowest_empty_orbital": {"eV": 6.87, "percent_on_the_guest": 3}}, "+2": {"nearest_atoms_Å": {"O": [1.47, 1.47], "Hf": [2.33, 2.37]}, "guest_off_its_site_Å": 1.34, "largest_move_of_a_host_atom_Å": 0.37, "the_cell's_moment_μB": 1, "moment_on_the_guest_μB": 0.33, "highest_filled_orbital": {"eV": 3.54, "percent_on_the_guest": 41}, "lowest_empty_orbital": {"eV": 5.99, "percent_on_the_guest": 30}}, "+1": {"nearest_atoms_Å": {"O": [1.52, 1.6], "Hf": [2.31, 2.32]}, "guest_off_its_site_Å": 1.23, "largest_move_of_a_host_atom_Å": 0.34, "the_cell's_moment_μB": 0, "highest_filled_orbital": {"eV": 3.69, "percent_on_the_guest": 39}, "lowest_empty_orbital": {"eV": 7.06, "percent_on_the_guest": 7}}, "0": {"nearest_atoms_Å": {"O": [1.52, 2.43], "Hf": [2.36, 2.37]}, "guest_off_its_site_Å": 0.96, "largest_move_of_a_host_atom_Å": 0.56, "the_cell's_moment_μB": 1, "moment_on_the_guest_μB": 0.35, "highest_filled_orbital": {"eV": 3.29, "percent_on_the_guest": 43}, "lowest_empty_orbital": {"eV": 5.94, "percent_on_the_guest": 33}}, "-1": {"nearest_atoms_Å": {"O": [1.59], "Hf": [2.3, 2.41, 2.41]}, "guest_off_its_site_Å": 1.02, "largest_move_of_a_host_atom_Å": 0.52, "the_cell's_moment_μB": 0, "highest_filled_orbital": {"eV": 3.74, "percent_on_the_guest": 40}, "lowest_empty_orbital": {"eV": 7.09, "percent_on_the_guest": 6}}, "-3": {"nearest_atoms_Å": {"Hf": [2.12, 2.13, 2.13, 2.23]}, "guest_off_its_site_Å": 0.38, "largest_move_of_a_host_atom_Å": 0.61, "the_cell's_moment_μB": 0, "highest_filled_orbital": {"eV": 3.37, "percent_on_the_guest": 45}, "lowest_empty_orbital": {"eV": 7.1, "percent_on_the_guest": 4}}}}}, "structure": {"host": {"relaxed_in": "r²SCAN", "relaxed_by": "our DFT code", "cell": {"a": 5.246, "b": 5.03, "c": 5.059}, "sites": [["Hf", "4a", 0.0325, 0.2329, 0], ["O", "4a", 0.1329, 0.4299, 0.3604], ["O", "4a", 0.2322, 0.9611, 0.75]], "starting_structure": "a calculated one from the Materials Project"}, "defect_in_r²SCAN": {"supercell_vectors_Å": [[10.492, 0.0, 0.0], [5.246, -10.06, 0.0], [5.246, 0.0, -10.118]], "the_16_nearest_atoms_from_the_guest_by_charge_Å": {"+5": [["O", -0.44, -1.38, -0.12], ["O", 0.05, 0.59, 1.36], ["O", 1.28, 0.34, -0.66], ["O", -1.05, 0.87, -0.67], ["Hf", 0.68, 2.31, -0.01], ["Hf", -2.43, -0.63, 0.09], ["Hf", 1.07, -0.62, -2.62], ["O", 1.88, -1.9, 1.37], ["Hf", 1.07, -0.56, 2.79], ["O", 2.11, -1.96, -1.23], ["O", -2.65, 0.39, 1.84], ["Hf", 0.75, -3.17, 0.2], ["O", 2.67, 0.43, 1.87], ["Hf", 3.22, -0.65, 0.1], ["O", 0.05, 1.03, -3.23], ["O", -0.66, 3.27, 1.29]], "+3": [["O", 0.13, -0.54, -1.4], ["O", 1.43, -0.08, 0.5], ["O", -0.26, 1.54, -0.07], ["Hf", 1.35, 1.14, -1.53], ["Hf", 0.9, -1.92, 1.31], ["Hf", -1.92, 0.98, 1.27], ["Hf", -1.58, -1.78, -1.35], ["O", -0.25, -3.04, -0.06], ["O", 0.3, -0.8, 3.0], ["O", -0.43, 1.91, 2.45], ["O", -2.36, -0.08, -2.13], ["O", -0.34, 1.91, -2.64], ["O", 2.39, 2.26, -0.13], ["O", -3.45, -0.15, 0.42], ["O", 2.89, -0.04, -2.08], ["Hf", 0.83, 3.27, 1.23]], "+2": [["O", -0.5, -1.32, -0.44], ["O", -1.17, 0.9, 0.03], ["Hf", 0.8, -0.64, -2.12], ["Hf", 0.47, 2.18, 0.8], ["Hf", -2.38, -0.7, 0.79], ["O", -0.89, -1.64, 1.98], ["O", 1.99, -1.86, -0.63], ["O", -0.17, 1.05, -2.62], ["O", -0.12, 1.15, 2.62], ["Hf", 0.43, -2.99, 0.72], ["Hf", 3.08, -0.69, 0.72], ["Hf", 0.73, -0.6, 3.17], ["O", 1.8, -2.01, 1.94], ["Hf", -1.89, 2.07, -1.9], ["O", 2.45, 0.42, 2.4], ["O", -0.64, 3.35, -0.58]], "+1": [["O", -0.63, -1.29, -0.5], ["O", -1.3, 0.95, -0.05], ["Hf", 0.31, 2.15, 0.75], ["Hf", 0.6, -0.55, -2.16], ["Hf", -2.47, -0.61, 0.71], ["O", 1.83, -1.85, -0.68], ["O", -1.06, -1.62, 1.93], ["O", -0.28, 1.26, 2.64], ["O", -0.35, 1.12, -2.72], ["Hf", 2.86, -0.62, 0.65], ["Hf", 0.27, -2.92, 0.65], ["Hf", 0.55, -0.54, 3.04], ["O", 1.66, -2.0, 1.9], ["O", 2.3, 0.47, 2.37], ["Hf", -2.04, 2.13, -1.95], ["O", -0.79, 3.39, -0.64]], "0": [["O", -1.01, -0.95, -0.64], ["Hf", -0.29, 2.29, 0.44], ["Hf", 0.15, -0.35, -2.32], ["Hf", 2.35, -0.46, 0.43], ["O", 1.38, -1.79, -0.92], ["O", -2.12, 1.42, -0.26], ["O", -1.54, -1.43, 1.69], ["Hf", -0.19, -2.7, 0.44], ["Hf", 0.1, -0.39, 2.78], ["O", -0.79, 1.4, 2.35], ["O", 1.25, -1.94, 1.73], ["Hf", -2.88, -0.32, 0.46], ["O", 1.88, 0.58, 2.22], ["O", -0.81, 1.31, -2.88], ["O", 3.15, 1.27, -0.31], ["O", 1.86, 0.62, -2.89]], "-1": [["O", -1.02, -0.95, -0.75], ["Hf", -0.29, 2.24, 0.37], ["Hf", 0.19, -0.35, -2.36], ["Hf", 2.33, -0.48, 0.31], ["O", 1.42, -1.85, -1.04], ["O", -1.5, -1.45, 1.61], ["Hf", -0.14, -2.64, 0.34], ["O", -2.17, 1.5, -0.36], ["Hf", 0.12, -0.37, 2.67], ["Hf", -2.79, -0.28, 0.37], ["O", -0.74, 1.45, 2.35], ["O", 1.31, -1.97, 1.65], ["O", 1.89, 0.59, 2.12], ["O", -0.77, 1.32, -2.95], ["O", 3.18, 1.27, -0.39], ["O", 1.89, 0.62, -2.95]], "-3": [["Hf", -1.1, 1.53, 0.94], ["Hf", -0.74, -1.15, -1.61], ["Hf", 1.44, -1.23, 0.96], ["Hf", 1.52, 1.15, -1.16], ["O", 2.61, 0.38, 0.4], ["O", 0.84, -0.11, -2.61], ["O", 0.47, 2.7, -0.3], ["O", 0.41, -2.73, -0.34], ["O", -2.9, 0.54, 0.24], ["O", -1.8, 0.42, -2.45], ["O", 1.04, -0.25, 2.89], ["O", -2.2, -2.15, -0.36], ["O", -1.64, 0.55, 2.78], ["O", 0.29, 2.5, 2.24], ["O", 0.28, -2.58, 2.23], ["O", -2.19, 2.9, -0.34]]}}}, "notes": {"on all the methods": ["Charges from +5 to −3 were calculated, in a supercell of 96 atoms whose images lie 10.5 Å apart. There, at one mean-value k-point, away from Γ, VASP relaxed 249 defect structures with PBEsol, and then, with r²SCAN, the best at each charge that the defect held. A relaxation stops, often at its first step in the second functional, once it is predicted to gain under 4 meV more in the first or 8 meV in the second (16 after its first step), and that gain is counted. One that runs out of steps may have up to 50 meV left. The size correction (after Kumagai and Oba) uses a static permittivity of 19 to 24 by axis. Of the structures in PBEsol, 88 began from random distortions on the reported site, at charges of +5, +3, +2, +1, 0, −1, −2 and −3. Where PBEsol left other forms near the best there, the lowest few were relaxed in r²SCAN too. Last, 19 in PBEsol began from the best structure of a nearby charge. That stage found no clearly lower state that is counted. Since the first supercell's size can decide between close structures, four more of them, at charges of +5 and +3, were relaxed in r²SCAN in a larger one too. No clearly lower state came of that. Each of two sites of O had its own search through the charges. The numbers here are for the site O1, on which the defect costs least in r²SCAN, to within 0.05 eV, at a charge of 0.", "The levels on the other site are only for information, and are from r²SCAN's energies in the first supercell, counted from HSE06's valence-band top. On O2 it costs 0.03 eV more in mid-gap, and has (+5/+3) at 3.42 eV; (+3/+1) at 3.91 eV; (+1/0) at 4.12 eV; (0/−2) at 4.33 eV; (−2/−3) at 4.42 eV.", "Only the nearest neighbours are listed, so longer bonds may be left out.", "An element's sites are numbered in the order in which the structure lists them.", "Every value leaves out spin–orbit coupling, which in r²SCAN narrows the host's gap by 0.05 eV (1%).", "The host was relaxed with its symmetry kept. On a coarser k-mesh that both codes took, VASP's gap with the supercell's PAW files differs from our DFT code's in HSE06 by −0.092 eV (−1.5%), and in DD-RSH-CAM by −0.169 eV (−2.4%). The conduction-band bottom is set by our DFT code's gap, so depths below it from VASP's cells would change by as much against VASP's own.", "DD-RSH-CAM's share of exact exchange comes from the electronic permittivity in r²SCAN, and wasn't made self-consistent. Fitted to the screening in the random-phase approximation on r²SCAN's bands, its inverse range is 1.53 Å⁻¹.", "The search can still miss a lower structure. In 91 settled defects of a random sample, twelve further random starting structures at each charge that they held lowered the least energy at some Fermi level by over 0.1 eV in 11, in r²SCAN's first supercell. The median of those falls was 0.4 eV (17% of the gap), and the largest 1.9 eV. Counting unstable charges too, 27 of 424 states fell by over 0.1 eV. This record's values include no such further random structures.", "To scale any error here, 0.1 eV is 1.6% of this crystal's gap in HSE06. The tests and other runs of ours that the methods' notes cite mostly used earlier builds of the programs."], "on r²SCAN": ["Aligned by the mean electrostatic potential, HSE06's valence-band top lies 0.73 eV below r²SCAN's, and its conduction-band bottom 0.46 eV above r²SCAN's, whose gap is 4.90 eV with the supercell's settings. Unless it is said below, a deep level stays put while those edges move, so its depth changes by that edge's shift.", "With r²SCAN, VASP also relaxed the states that are stable or nearly so in a larger supercell, of 192 atoms whose images lie 14.3 Å apart, and corrected them likewise. That changed their energies by +0.42 eV at +5, +0.26 eV at +4, +0.17 eV at +3, +0.04 eV at +2, 0.00 eV at +1, +0.02 eV at 0, +0.02 eV at −1, +0.03 eV at −2 and +0.03 eV at −3. The results include those changes, while the structures and the relaxation that follows a capture are the first cell's. Any other charge takes the change of the nearest one that was repeated. Counting from the valence-band top, the first cell alone gave (+5/+3) at 3.52 eV; (+3/+2) at 3.75 eV; (+2/0) at 3.90 eV; (0/−1) at 4.20 eV; (−1/−3) at 4.46 eV. A still larger cell might move (+5/+3), (+3/+2) and the formation energy by up to as much again, either way.", "The level (+5/+3) takes more than one electron at once (negative U), and there the charge +4 lies 0.47 eV higher. The level (−1/−3) takes more than one electron at once (negative U), and there the charge −2 lies 0.18 eV higher.", "At a charge of −3, it has 4 Hf at 2.11 to 2.23 Å, where O had 3 Hf at 2.03 to 2.14 Å, and lies 0.4 Å off the site. At a charge of −1, it has 1 O at 1.58 Å, where O had 3 Hf at 2.03 to 2.14 Å (of which 3 Hf are now 2.29 to 2.40 Å away), and lies 1.0 Å off the site. At a charge of 0, with one unpaired electron and 58% of the atoms' spin on one B and one Hf, it has 1 O at 1.53 Å, where O had 3 Hf at 2.03 to 2.14 Å (of which 3 Hf are now 2.35 to 2.43 Å away), and lies 0.9 Å off the site. At a charge of +1, it has 2 O at 1.52 to 1.61 Å and 1 Hf at 2.31 Å, where O had 3 Hf at 2.03 to 2.14 Å (of which 2 Hf are now 2.30 to 3.00 Å away), and lies 1.2 Å off the site. At a charge of +2, with one unpaired electron and 63% of the atoms' spin on one B and one Hf, it has 2 O at 1.48 Å, where O had 3 Hf at 2.03 to 2.14 Å (of which 3 Hf are now 2.35 to 3.23 Å away), and lies 1.3 Å off the site.", "At a charge of +4 the defect can capture an electron from the conduction-band bottom, which frees 3.16 eV. The atoms then rearrange, by 13.3 amu^½ Å in mass-weighted distance, and give 1.67 eV to phonons, so the emission peaks at 1.49 eV. Of that relaxation, 0.27 eV is the correction for the cell's size, mostly for the ions' polarisation beyond it. The motion and its forces are only those within the cell. An atom moves by 1.5 Å or more, even to the nearest copy of the final structure. Any error in HSE06's gap passes into these energies. So this capture's relaxation probably includes a step from one well to another, which one pair of parabolas doesn't describe, and no phonon energy, Huang–Rhys factor, barrier or width is given. This capture is at the level (+4/+3), 2.92 eV above the valence-band top and 3.16 eV below the conduction-band bottom. That isn't among the levels above, since the state at a charge of +4 misses being stable by 0.47 eV where it comes nearest. In that state, with one unpaired electron and 59% of the atoms' spin on two Hf, it has 4 O at 1.44 to 1.52 Å, where O had 3 Hf at 2.03 to 2.14 Å (of which 3 Hf are now 2.42 to 3.28 Å away), and lies 1.5 Å off the site, and 2 O atoms have moved 2.1 to 2.8 Å off their sites. The electron is taken from its band's edge, though by this method it first traps itself in this crystal, by 0.36 eV, which would lower the zero-phonon line by as much. In our tests of an earlier version of this method in GaN, emission peaks were 0.15 to 0.9 eV too low, or 4 to 26% of its gap.", "At a charge of +5 at least one starting structure didn't settle, or moved atoms too far out for this cell, and is left out. At a charge of +5 the correction for the cell's size is 1.6 eV. It takes the charge as a point, and hasn't been tested here at so high a charge, so what rests on that state is less sure than usual.", "O₂ is taken as no richer than at 1000 K and 1 bar, and all else is at 0 K. With the Fermi level less than 2.57 eV above the valence-band top its energy is below zero, so it would form until it had pushed the Fermi level back.", "The size correction reaches 1.6 eV in the first supercell, so the energy at a charge of +5 is less sure. The charge +1 is stable by only 0.03 eV, which is within this method's error, so it may not be stable at all. Its structure at a charge of +5 and +3 isn't described here, and may differ by bonds that are broken or made. HSE06 often makes so wide a gap too narrow, by a few tenths of an eV or, in the widest, by over 2 eV, so levels may lie further from one edge or both than is given, and one just inside the true gap may be missed. The edges' error also passes into the formation energies of charged states, and of those with a shallow or localised carrier.", "The chemical potentials rest on energies at 0 K in r²SCAN, by our DFT code, of the elements, the host and any competing phases, each relaxed within its symmetry and searched for lower magnetic states in small cells. Those phases were picked from lists of known and predicted crystals by earlier calculations and learned potentials' estimates, so one may have been missed. Unmeasured cells that seem to be only the host with a little of the guest weren't counted.", "The formation energy depends only on the difference between the two chemical potentials, and other pairs may give the same."], "on HSE06": ["Our DFT code then relaxed the perfect cell and nine of the defect's structures in HSE06, on the same lattice. The perfect cell's atoms moved by up to 0.01 Å, which gained 0.01 eV, and the defect's structures were given the same moves beforehand. The valence-band top and the gap of 6.09 eV are HSE06's by our DFT code for the crystal's own cell, whose atoms were relaxed likewise, but on a k-mesh and with its symmetry kept. That widened the gap by 0.01 eV.", "At each structure's end our DFT code searched for a lower electronic state, with the net spin free. The atoms were held in that search, so it can miss a state that is lower only once they have moved. For the states that count it found none more than 0.03 eV lower.", "With r²SCAN, VASP also relaxed the states that are stable or nearly so in a larger supercell, of 192 atoms whose images lie 14.3 Å apart, and corrected them likewise. That changed their energies by +0.42 eV at +5, +0.26 eV at +4, +0.17 eV at +3, +0.04 eV at +2, 0.00 eV at +1, +0.02 eV at 0, +0.02 eV at −1, +0.03 eV at −2 and +0.03 eV at −3. HSE06 wasn't run in that cell, and its energies at those charges are given the same changes. A still larger cell might move a level by up to as much again, either way. Any other charge takes the change of the nearest one that was repeated.", "As the Fermi level rises through the gap, the defect's charge goes from +5 to +3, then +2, then +1, then 0, then −1, then −3. (+5/+3) lies 3.51 eV above the valence-band top and 2.58 eV below the conduction-band bottom. It takes more than one electron at once (negative U), and there the charge +4 lies 0.45 eV higher. (+3/+2) lies 3.87 eV above the valence-band top and 2.22 eV below the conduction-band bottom. (+2/+1) lies 3.92 eV above the valence-band top and 2.18 eV below the conduction-band bottom. (+1/0) lies 4.12 eV above the valence-band top and 1.98 eV below the conduction-band bottom. (0/−1) lies 4.22 eV above the valence-band top and 1.87 eV below the conduction-band bottom. (−1/−3) lies 4.67 eV above the valence-band top and 1.42 eV below the conduction-band bottom. It takes more than one electron at once (negative U), and there the charge −2 lies 0.24 eV higher.", "Counting from the valence-band top, the study from r²SCAN's energies, in HSE06's gap of 6.08 eV on r²SCAN's structure, has (+5/+3) at 3.39 eV; (+3/+2) at 3.62 eV; (+2/+1) at 3.87 eV; (+1/0) at 3.93 eV; (0/−1) at 4.19 eV; (−1/−3) at 4.47 eV.", "At a charge of −3, it has 4 Hf at 2.11 to 2.23 Å, where O had 3 Hf at 2.03 to 2.14 Å, and lies 0.4 Å off the site. At a charge of −1, it has 1 O at 1.59 Å, where O had 3 Hf at 2.03 to 2.14 Å (of which 3 Hf are now 2.29 to 2.40 Å away), and lies 1.0 Å off the site. At a charge of 0, with one unpaired electron and 54% of the atoms' spin on one B and one Hf, it has 1 O at 1.53 Å, where O had 3 Hf at 2.03 to 2.14 Å (of which 3 Hf are now 2.36 to 2.44 Å away), and lies 0.9 Å off the site. At a charge of +1, it has 2 O at 1.52 to 1.61 Å and 1 Hf at 2.31 Å, where O had 3 Hf at 2.03 to 2.14 Å (of which 2 Hf are now 2.30 to 3.00 Å away), and lies 1.2 Å off the site. At a charge of +2, with one unpaired electron and 52% of the atoms' spin on one B and one Hf, it has 2 O at 1.48 Å and 1 Hf at 2.33 Å, where O had 3 Hf at 2.03 to 2.14 Å (of which 2 Hf are now 2.35 to 3.22 Å away), and lies 1.3 Å off the site.", "The defect's own relaxation in HSE06 gained 0.03 eV at +5, 0.02 eV at +4, 0.01 eV at +3, 0.01 eV at +2, 0.01 eV at +1, 0.01 eV at 0, 0.01 eV at −1, 0.02 eV at −2 and 0.02 eV at −3.", "The following capture's numbers are only for information, and aren't settled, since one of its two states isn't counted as stable. At a charge of +3 the defect can capture a hole from the valence-band top, which frees 3.06 eV. The atoms then rearrange, by 13.2 amu^½ Å in mass-weighted distance, and give 2.44 eV to phonons, so the emission peaks at 0.63 eV. Of that relaxation, 0.32 eV is the correction for the cell's size, mostly for the ions' polarisation beyond it. The motion and its forces are only those within the cell. An atom moves by 1.5 Å or more, even to the nearest copy of the final structure. Any error in HSE06's gap passes into these energies. So this capture's relaxation probably includes a step from one well to another, which one pair of parabolas doesn't describe, and no phonon energy, Huang–Rhys factor, barrier or width is given. This capture is at the level (+4/+3), 3.06 eV above the valence-band top and 3.03 eV below the conduction-band bottom. That isn't among the levels above, since the state at a charge of +4 misses being stable by 0.45 eV where it comes nearest. In that state, with one unpaired electron and 66% of the atoms' spin on three Hf, it has 4 O at 1.44 to 1.51 Å, where O had 3 Hf at 2.03 to 2.14 Å (of which 3 Hf are now 2.41 to 3.28 Å away), and lies 1.5 Å off the site, and 2 O atoms have moved 2.1 to 2.8 Å off their sites.", "At a charge of +5 at least one starting structure didn't settle, or moved atoms too far out for this cell, and is left out. At a charge of +5 the correction for the cell's size is 1.7 eV. It takes the charge as a point, and hasn't been tested here at so high a charge, so what rests on that state is less sure than usual.", "The charges +2, +1 and 0 are stable by 0.10 eV at most, which is within this method's error, so they may not all be stable. HSE06 often makes so wide a gap too narrow, by a few tenths of an eV or, in the widest, by over 2 eV, so levels may lie further from one edge or both than is given, and one just inside the true gap may be missed."], "on DD-RSH-CAM": ["Our DFT code then relaxed the perfect cell and nine of the defect's structures in DD-RSH-CAM, on the same lattice. The perfect cell's atoms moved by up to 0.01 Å, which gained 0.03 eV, and the defect's structures were given the same moves beforehand. The valence-band top and the gap of 7.12 eV are DD-RSH-CAM's by our DFT code for the crystal's own cell, whose atoms were relaxed likewise, but on a k-mesh and with its symmetry kept. That widened the gap by 0.03 eV. DD-RSH-CAM's share of exact exchange falls from 100% at short range to 21% at long range, which is the inverse of the crystal's electronic permittivity, and is half way between at 0.3 Å. Where a band edge is made of d levels whose shell isn't full, DD-RSH-CAM's gap can be far too wide: by 1 to 3 eV in the monoxides from MnO to NiO (Liu et al., 2020, J. Phys.: Condens. Matter 32, 015502). In our tests it is 0.7 eV too wide in TiO₂, whose shell is empty, and in LiCoO₂, whose cobalt has no moment, it is 6.5 eV where HSE06 gives 4.2.", "At each structure's end our DFT code searched for a lower electronic state, with the net spin free. The atoms were held in that search, so it can miss a state that is lower only once they have moved. For the states that count it found none more than 0.03 eV lower.", "With r²SCAN, VASP also relaxed the states that are stable or nearly so in a larger supercell, of 192 atoms whose images lie 14.3 Å apart, and corrected them likewise. That changed their energies by +0.42 eV at +5, +0.26 eV at +4, +0.17 eV at +3, +0.04 eV at +2, 0.00 eV at +1, +0.02 eV at 0, +0.02 eV at −1, +0.03 eV at −2 and +0.03 eV at −3. DD-RSH-CAM wasn't run in that cell, and its energies at those charges are given the same changes. A still larger cell might move a level by up to as much again, either way. Any other charge takes the change of the nearest one that was repeated.", "As the Fermi level rises through the gap, the defect's charge goes from +5 to +3, then +2, then +1, then 0, then −1, then −3. (+5/+3) lies 4.27 eV above the valence-band top and 2.85 eV below the conduction-band bottom. It takes more than one electron at once (negative U), and there the charge +4 lies 0.38 eV higher. (+3/+2) lies 4.55 eV above the valence-band top and 2.58 eV below the conduction-band bottom. (+2/+1) lies 4.65 eV above the valence-band top and 2.47 eV below the conduction-band bottom. (+1/0) lies 4.85 eV above the valence-band top and 2.28 eV below the conduction-band bottom. (0/−1) lies 4.94 eV above the valence-band top and 2.18 eV below the conduction-band bottom. (−1/−3) lies 5.32 eV above the valence-band top and 1.80 eV below the conduction-band bottom. It takes more than one electron at once (negative U), and there the charge −2 lies 0.27 eV higher.", "Counting from the valence-band top, the study from r²SCAN's energies, in HSE06's gap of 6.1 eV, has (+5/+3) at 3.39 eV; (+3/+2) at 3.62 eV; (+2/+1) at 3.87 eV; (+1/0) at 3.93 eV; (0/−1) at 4.19 eV; (−1/−3) at 4.47 eV. That puts (+5/+3) 2.69 eV, (+3/+2) 2.46 eV, (+2/+1) 2.21 eV, (+1/0) 2.16 eV, (0/−1) 1.89 eV and (−1/−3) 1.61 eV below HSE06's conduction-band bottom.", "At a charge of −3, it has 4 Hf at 2.12 to 2.23 Å, where O had 3 Hf at 2.03 to 2.14 Å, and lies 0.4 Å off the site. At a charge of −1, it has 1 O at 1.59 Å, where O had 3 Hf at 2.03 to 2.14 Å (of which 3 Hf are now 2.30 to 2.41 Å away), and lies 1.0 Å off the site. At a charge of 0, with one unpaired electron and 54% of the atoms' spin on one B and one Hf, it has 1 O at 1.52 Å, where O had 3 Hf at 2.03 to 2.14 Å (of which 3 Hf are now 2.36 to 2.45 Å away), and lies 1.0 Å off the site. At a charge of +1, it has 2 O at 1.52 to 1.60 Å and 1 Hf at 2.32 Å, where O had 3 Hf at 2.03 to 2.14 Å (of which 2 Hf are now 2.31 to 3.02 Å away), and lies 1.2 Å off the site. At a charge of +2, with one unpaired electron and 52% of the atoms' spin on one B and one Hf, it has 2 O at 1.47 Å, where O had 3 Hf at 2.03 to 2.14 Å (of which 3 Hf are now 2.33 to 3.24 Å away), and lies 1.3 Å off the site.", "The defect's own relaxation in DD-RSH-CAM gained 0.05 eV at +5, 0.04 eV at +4, 0.03 eV at +3, 0.02 eV at +2, 0.02 eV at +1, 0.02 eV at 0, 0.02 eV at −1, 0.02 eV at −2 and 0.02 eV at −3.", "The following capture's numbers are only for information, and aren't settled, since one of its two states isn't counted as stable. At a charge of +3 the defect can capture a hole from the valence-band top, which frees 3.90 eV. The atoms then rearrange, by 13.1 amu^½ Å in mass-weighted distance, and give 2.59 eV to phonons, so the emission peaks at 1.31 eV. Of that relaxation, 0.32 eV is the correction for the cell's size, mostly for the ions' polarisation beyond it. The motion and its forces are only those within the cell. An atom moves by 1.5 Å or more, even to the nearest copy of the final structure. Any error in DD-RSH-CAM's gap passes into these energies. So this capture's relaxation probably includes a step from one well to another, which one pair of parabolas doesn't describe, and no phonon energy, Huang–Rhys factor, barrier or width is given. This capture is at the level (+4/+3), 3.90 eV above the valence-band top and 3.23 eV below the conduction-band bottom. That isn't among the levels above, since the state at a charge of +4 misses being stable by 0.38 eV where it comes nearest. In that state, with one unpaired electron and 66% of the atoms' spin on three Hf, it has 4 O at 1.43 to 1.50 Å, where O had 3 Hf at 2.03 to 2.14 Å (of which 3 Hf are now 2.41 to 3.28 Å away), and lies 1.5 Å off the site, and 2 O atoms have moved 2.1 to 2.8 Å off their sites.", "At a charge of +5 at least one starting structure didn't settle, or moved atoms too far out for this cell, and is left out. At a charge of +5 the correction for the cell's size is 1.7 eV. It takes the charge as a point, and hasn't been tested here at so high a charge, so what rests on that state is less sure than usual.", "The charges +2, +1 and 0 are stable by 0.10 eV at most, which is within this method's error, so they may not all be stable."]}, "run_times": ["HSE06 single point, with a search for lower states, in our DFT code (96 atoms): 19 s on one H200.", "HSE06 relaxation, with a search for lower states, in our DFT code (96 atoms): 15 s on one H200.", "HSE06 band edges of the host in our DFT code (12 atoms): 23 s on 16 vCPUs (AMD EPYC).", "HSE06 relaxation of the host's own cell in our DFT code (12 atoms): 108 s on 8 vCPUs (Intel Xeon).", "HSE06 band edges of the host in our DFT code (12 atoms): 85 s on 8 vCPUs (Intel Xeon).", "HSE06 relaxation, with a search for lower states, in our DFT code, 10 runs (96 atoms): 1,164 to 2,959 s each on 8 vCPUs (AMD EPYC, Intel Xeon).", "DD-RSH-CAM single point, with a search for lower states, in our DFT code (96 atoms): 39 s on one H200.", "DD-RSH-CAM relaxation, with a search for lower states, in our DFT code (96 atoms): 25 s on one H200.", "DD-RSH-CAM band edges of the host in our DFT code (12 atoms): 36 s on 16 vCPUs (AMD EPYC).", "DD-RSH-CAM relaxation of the host's own cell in our DFT code (12 atoms): 129 s on 8 vCPUs (AMD EPYC).", "DD-RSH-CAM band edges of the host in our DFT code (12 atoms): 186 s on 8 vCPUs (Intel Xeon).", "DD-RSH-CAM relaxation, with a search for lower states, in our DFT code, 10 runs (96 atoms): 1,600 to 7,423 s each on 8 vCPUs (AMD EPYC, Intel Xeon).", "HSE06 single point, with a search for lower states, in our DFT code (96 atoms): 2,598 s on 8 vCPUs (Intel Xeon).", "DD-RSH-CAM single point, with a search for lower states, in our DFT code (96 atoms): 2,695 s on 8 vCPUs (Intel Xeon).", "HSE06 single point of a reference in our DFT code, 2 runs (2 to 12 atoms): 10 to 20 s each on 8 vCPUs (AMD EPYC).", "r²SCAN single point, with a search for lower states, in our DFT code, 8 runs (96 atoms): 78 to 355 s each on 8 vCPUs (AMD EPYC, Intel Xeon).", "r²SCAN single point of a reference in our DFT code, 2 runs (2 to 12 atoms): 4 to 9 s each on 8 vCPUs (AMD EPYC).", "G₀W₀ of the host in our DFT code (12 atoms): 14 s on 16 vCPUs (AMD EPYC).", "G₀W₀ of a doped supercell in our DFT code, 4 runs (96 atoms): 198 to 224 s each on 16 vCPUs (Intel Xeon)."]}